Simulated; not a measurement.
{"formula": "K3La3CeS8", "space_group": "R-3m", "property": "refractive index and optical absorption", "method": {"name": "r²SCAN+rVV10 by independent particles, moved to HSE06's gap, without excitons, local fields, phonons or spin–orbit coupling", "program": "dft", "known_error": "In our tests on 54 crystals with direct gaps over 1.2 eV, it missed the refractive index measured below the gap by 3% on average, while Abbe numbers were about a quarter too high, and absorption near the edge was often only half the measured."}, "notes": ["The onsets share the error of HSE06's gap. In our three tests on gaps that end in an empty f level, HSE06 without spin–orbit coupling lay 0 to 1.1 eV above the measured optical gap.", "Coordinates of k are in the reciprocal axes of the conventional cell.", "The remaining notes are on the crystal's structure and ground state.", "r²SCAN leaves the 4f electron of trivalent Ce at the Fermi level, which can make an insulator a metal. A partly filled 4f shell has several states in r²SCAN, and a calculation can end in one that is up to 0.1 eV per atom above the lowest.", "The gap in r²SCAN+rVV10 is typically 20 to 30% too narrow, by our tests."], "caution": "Some of these results are doubtful; see the notes after them.", "structure": {"cell": {"a": 8.463, "c": 21.867}, "sites": [["K", "9d", 0.5, 0, 0.5], ["La", "9e", 0.5, 0, 0], ["Ce", "3a", 0, 0, 0], ["S", "6c", 0, 0, 0.2628], ["S", "18h", 0.1584, 0.8416, 0.0669]], "relaxed_in": "r²SCAN+rVV10", "starting_structure": "a calculated one from the Alexandria database"}, "values": {"refractive_index_at_long_wavelengths": 2.12, "electronic_permittivity": 4.5, "refractive_index_at_589_nm": 2.24, "refractive_index_at_589_nm_by_polarisation": {"across c": 2.32, "along c": 2.08}, "birefringence_at_long_wavelengths": 0.175, "birefringence_at_589_nm": 0.235, "abbe_number": null, "onset_of_direct_absorption_at_1_per_μm_eV": 2.87, "onset_above_band_gap_eV": 0.18, "onset_of_direct_absorption_at_10_per_μm_eV": 2.98, "direct_absorption_at_589_nm_per_μm": 0, "efficiency_of_an_ideal_solar_cell_0.5_μm_thick_by_direct_absorption_percent": 6.2}, "ground_state": {"method": "r²SCAN+rVV10", "program": "dft", "energy_above_hull_meV_per_atom": 39, "magnetic_order": "none"}, "notes_on_the_results": {"notes": ["Every transition is moved up by 1.11 eV, which makes the least direct gap 2.74 eV, as in HSE06. The band gap in HSE06 is 2.69 eV, and without phonons nothing is absorbed between the two.", "The transition across r²SCAN+rVV10's least direct gap, at the zone-boundary point k = (0, 0.5, 1), is forbidden or nearly so: its Kane energy 2|p|²/m is under 0.01 eV. The first transition at that point whose mean Kane energy is 1 eV or more lies 2.19 eV higher.", "The polarisations' onsets lie close together: their spread, from where one reaches 1 per μm to where all do, is 0.07 eV.", "Up to 10 eV, the mean ε₂, smoothed by 0.1 eV, has peaks of 2.1 at 3.3 eV, 4.7 at 5.1 eV and 6.7 at 8.1 eV.", "The mean index rises by 0.1331 from 656 to 486 nm, for an Abbe number of 9.4, which doesn't count, since the crystal absorbs at or near those wavelengths.", "Sunlight (AM1.5G) offers 4.1 mA/cm² above the band gap of 2.69 eV, of which a film 500 nm thick on a mirror, with no reflection at its front, absorbs 2.8. With only the radiative loss of a perfect absorber with that gap, a film's efficiency would be 6.2%.", "r²SCAN+rVV10 misplaces the f levels of La and Ce, so the transitions from or to them are unreliable.", "Spin–orbit coupling, which is left out, narrows the band gap by 0.09 eV, and may move the onsets by as much.", "The remaining notes are on the crystal's structure and ground state.", "Its Ce comes out tetravalent, with no moment, which is doubtful in a compound without N, O, F or Cl: in our tests Ce was trivalent in all 30 such compounds that had a gap and a measured structure, though most of their formulas ask for that. So the real crystal, if it exists, may have moments on Ce, and then a narrower gap or none, whatever the method's usual error."]}, "run_times": {"this_property": ["HSE06 single point with band energies (15 atoms, 3×3×3 k-mesh, bands at 3 k-points): 2.0 min on 16 vCPUs (Intel Xeon).", "r²SCAN+rVV10 single point with independent-particle optics (15 atoms, 50 k-points, 188 bands, k·p interpolation between the k-points): 2.0 min on 4 vCPUs (Intel Xeon).", "r²SCAN+rVV10 single point with independent-particle optics (15 atoms, 50 k-points, 1 k-point for the optics, 77 empty bands): 79 s on 4 vCPUs (Intel Xeon).", "Together these used 46 vCPU-minutes."]}}